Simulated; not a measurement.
{"formula": "TiPtCu", "space_group": "Cmcm", "property": "optical response and colour of a metal", "method": {"name": "r²SCAN", "program": "dft", "known_error": "In our tests on 21 metals, its reflectance near 633 nm missed the measured one by 4 percentage points in the median, but by 19 to 28 in copper, TiN and AuAl₂, and in an earlier test by 38 in VN."}, "notes": ["The spectrum is that of independent particles, without local fields or spin–orbit coupling. The free electrons' damping isn't calculated, but taken as 0.1 eV. The transitions between bands are smeared by 0.1 eV, and their lifetimes, which would smooth peaks and dips, are left out.", "A reflectance is a flat surface's at normal incidence, and the colour is that of its mirror reflection in daylight. They and ε are means over polarisations. The film is free-standing and has that mean ε, and the sunlight is AM1.5G. The sphere is far smaller than the wavelength, and a value for a range is a mean over photon energy.", "r²SCAN puts the filled d bands of Cu too high, so any transitions from them begin too low, in a true metal by some tenths of an eV.", "The lowest plasmon is taken as the first energy at which ε₁ rises through zero with an ε₂ under 2, or under 5 if that zero is sharp. The strongest peak of energy loss can lie far higher. Over 8 eV ε₁ often grazes zero, so the plasmon can be many eV wide, and another zero could have counted. Its energy hasn't been tested against measurement."], "values": {"unscreened_plasma_energy_of_free_electrons_eV": 4.04, "least_unscreened_plasma_energy_over_polarisations_eV": 2.46, "polarisation_of_plasmon_and_onset": "along a", "lowest_plasmon_eV": 14.08, "interband_onset_eV": null, "reflectance_percent": {"450 nm": 51, "550 nm": 52, "633 nm": 52, "650 nm": 52}, "permittivity_at_633_nm": {"ε1": 9.2, "ε2": 24}, "interband_ε2": {"0.5 eV": 34, "0.75 eV": 27, "1 eV": 17, "1.25 eV": 16, "1.5 eV": 23, "2 eV": 23, "3 eV": 22, "5 eV": 9.5}, "colour_CIELAB": {"L*": 77, "a*": 1, "b*": 0, "C*": 1}, "sunlight_absorbed_by_an_opaque_piece_percent": 46, "daylight_through_a_10_nm_film_percent": 19, "width_of_hyperbolic_range_eV": 0.0, "absorption_of_a_small_sphere_in_water_um2_per_um3": {"400 to 700 nm": 9.9, "700 to 1350 nm": 4.6}, "mean_interband_ε2_from_800_to_2500_nm": 22}, "structure": {"cell": {"a": 3.694, "b": 11.745, "c": 3.917}, "sites": [["Ti", "4c", 0, 0.0948, 0.25], ["Pt", "4c", 0, 0.4166, 0.25], ["Cu", "4c", 0, 0.7509, 0.25]], "relaxed_in": "r²SCAN", "starting_structure": "a calculated one from the Alexandria database"}, "ground_state": {"method": "r²SCAN", "program": "dft", "energy_above_hull_meV_per_atom": 71, "magnetic_order": "none"}, "notes_on_the_results": {"notes": ["The free electrons' plasma energy is 4.04 eV (5.4 along a, 2.5 along b and 3.7 along c). The plasmon is given for light polarised along a, where the crystal conducts best. That polarisation's ε₁ first rises through zero at 1.17 eV, but with an ε₂ of 16 that is too damped to count as a plasmon. The lowest zero that is sharp, or has little loss, is the plasmon at 14.08 eV.", "Up to 8 eV, the mean ε₂ of the transitions between bands has a local peak of 25 at 1.7 eV. For light polarised along a, the ε₂ of the transitions between bands is already over 1 at 0.3 eV, the lowest energy that is looked at, so no onset is given. A clear window, in which it stays under 1 just above the plasmon, is looked for only where the plasmon lies under 5 eV.", "At 633 nm, depending on the polarisation, it reflects 50% along a, 50% along b and 56% along c, a contrast of 6 points.", "Between 0.5 and 5 eV, a small sphere of it in water absorbs with its most prominent peak at 1.08 eV, where its cross-section for each volume is 5.0 μm² per μm³ and ε is −4.4 + 16i for the polarisation that absorbs most. By 5 eV that cross-section has risen further, to 57. The sphere's plasmon needs ε₁ near −3.5 and a small ε₂.", "From 0.39 eV to 1.17 eV, ε₁ is negative for one polarisation and positive for another, and that is the widest of several such stretches. But to count as hyperbolic it has to be larger in size than ε₂ in both, and no such range is 0.05 eV wide. Within that stretch it comes nearest at 0.97 eV, where ε is −12 + 17i along a, 13 + 20i along b and 3.1 + 19i along c.", "The remaining notes are on the crystal's structure and ground state.", "The crystal lies 71 meV per atom above another structure of this formula, one built by analogy with a form of TiNiCu, in space group I4mm."]}, "run_times": {"this_property": ["r²SCAN single point with independent-particle optics (6 atoms, 672 k-points, 336-point k-mesh for the optics, 97 bands, k·p interpolation between the k-points): 38 s on 4 vCPUs (AMD EPYC)."]}}